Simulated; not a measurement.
{"formula": "La3GaO6", "space_group": "Cmc2_1", "property": "point defect", "of": {"defect": "N on O's site", "site": ["O", "4a", 0, 0.4547, 0.6992]}, "method": {"name": "HSE06 supercell at one k-point, with the atoms held where r²SCAN left them after a search in PBEsol, and corrected for its size", "program": "VASP 6.6.1, with our DFT code for the band gap and the permittivities, and pydefect 0.10.1 for the correction", "known_error": "Only two deep acceptors' levels were checked, which were 0.06 and 0.13 eV deeper than measured."}, "notes": ["Each charge's spin was chosen at a k-point that splits degenerate levels, and in PBEsol unless another came close there, so a higher one may be the true one. Only the nearest neighbours are listed, so longer bonds may be left out.", "The remaining notes are on the crystal's structure and ground state.", "The gap in r²SCAN is typically 20 to 30% too narrow, by our tests."], "caution": "Some of these results are doubtful; see the notes after them.", "structure": {"cell": {"a": 9.404, "b": 11.829, "c": 5.684}, "sites": [["La", "4a", 0, 0.1053, 0], ["La", "8b", 0.1937, 0.3929, 0.0375], ["Ga", "4a", 0, 0.3085, 0.5752], ["O", "4a", 0, 0.286, 0.2537], ["O", "4a", 0, 0.4547, 0.6992], ["O", "8b", 0.1516, 0.2402, 0.7365], ["O", "8b", 0.159, 0.0114, 0.2719]], "relaxed_in": "r²SCAN", "starting_structure": "a calculated one from the Materials Project"}, "values": {"host_band_gap_eV": 5.48, "stable_charges": null, "transition_levels": [{"charges": "+3/+2", "above_valence_band_eV": 1.32, "below_conduction_band_eV": 4.16}, {"charges": "+2/0", "above_valence_band_eV": null, "below_conduction_band_eV": null}, {"charges": "0/-1", "above_valence_band_eV": 2.37, "below_conduction_band_eV": 3.11}]}, "ground_state": {"method": "r²SCAN", "program": "our DFT code", "energy_above_hull_meV_per_atom": 0, "magnetic_order": "none"}, "notes_on_the_results": {"notes": ["Charges from +3 to −1 were calculated, in a supercell of 60 atoms whose images lie 9.5 Å apart. There, at one mean-value k-point, away from Γ, VASP relaxed 19 defect structures with PBEsol, and then, with r²SCAN, the best at each charge that the defect held. A relaxation stops, often at its first step in the second functional, once it is predicted to gain under 4 meV more in the first or 8 meV in the second, and that gain is counted. One that runs out of steps may have up to 50 meV left. The size correction (after Kumagai and Oba) uses a static permittivity of 16.4 to 18.5 by axis. Of three sites it is on the one that is lowest at a charge of −1, by 0.16 and 0.59 eV in PBEsol. Its other charges were started only there, and on another site its levels may differ. Of the four sites that O has, only three were calculated.", "VASP then ran HSE06 on five of the defect's structures and on the perfect cell, with the atoms held. Those are the states that were stable in r²SCAN or might become so, and the hybrid hasn't tested any other charge. The valence-band top is the perfect cell's highest level, moved by r²SCAN's step from its k-point to the true top, and the gap of 5.5 eV is HSE06's by our DFT code.", "The study in r²SCAN has these doubts. The closed shell at a charge of +1 came out unstable beside a stable open one, from whose structure it wasn't started. So a lower form or spin of it may have been missed, and its energy and levels aren't settled. The hybrid ran only on its structures, so a level beside a charge of +1 isn't settled here either.", "As the Fermi level rises through the gap, the defect's charge seems to go from +3 to +2, then 0, then −1. (+3/+2) lies 1.32 eV above the valence-band top and 4.16 eV below the conduction-band bottom. (+2/0) isn't settled, and came out 1.90 eV above the valence-band top and 3.58 eV below the conduction-band bottom. It takes more than one electron at once, but there the charge +1 lies 0.06 eV higher, so near that a negative U isn't shown. (0/−1) lies 2.37 eV above the valence-band top and 3.11 eV below the conduction-band bottom.", "Counting from the valence-band top, the study from r²SCAN's energies, in the same gap, has (+3/+2) at 1.29 eV; (+2/0) at 1.72 eV; (0/−1) at 2.35 eV. Not all of that study's levels are settled.", "At a charge of −1, it has 1 Ga at 1.88 Å and 4 La at 2.64 to 2.69 Å, where O had 1 Ga at 1.87 Å and 4 La at 2.72 to 2.75 Å. At a charge of 0, with one unpaired electron and 82% of the atoms' spin on one N, it has 1 Ga at 1.93 Å and 4 La at 2.64 to 2.91 Å, where O had 1 Ga at 1.87 Å and 4 La at 2.72 to 2.75 Å. At a charge of +2, with one unpaired electron and 91% of the atoms' spin on one N and one O, it has 1 O at 1.38 Å, 1 Ga at 1.99 Å and 2 La at 2.65 to 2.73 Å, where O had 1 Ga at 1.87 Å and 4 La at 2.72 to 2.75 Å (of which 2 La are now 3.46 to 3.63 Å away), and lies 1.0 Å off the site, and one O atom has moved 0.8 Å towards the defect's site. At a charge of +3, with two unpaired electrons and 89% of the atoms' spin on one N and one O, it has 1 O at 1.28 Å and 2 La at 2.82 to 2.91 Å, where O had 1 Ga at 1.87 Å and 4 La at 2.72 to 2.75 Å (of which 2 La are now 3.48 to 3.65 Å away and 1 Ga is now 2.17 Å away), and lies 1.0 Å off the site, and one O atom has moved 0.8 Å towards the defect's site.", "At a charge of +3, HSE06 leaves a force of 1.4 eV/Å, net of any in the perfect cell, on an atom, so that state might gain up to some tenths of an eV by relaxing.", "Much of the conduction-band bottom lies on La, whose 4f levels r²SCAN misplaces, so the defect's levels are less sure than usual.", "HSE06 often makes so wide a gap too narrow, by a few tenths of an eV or, in the widest, by over 2 eV, so levels may lie further from one edge or both than is given, and one just inside the true gap may be missed."]}, "run_times": {"this_property": ["Our DFT code, r²SCAN single point (20 atoms, 32 k-points): 17 s on 4 vCPUs (AMD EPYC).", "Our DFT code, HSE06 single point with band energies (20 atoms, 16 k-points, bands at 1 k-point): 1.8 min on 16 vCPUs (AMD EPYC).", "Our DFT code, r²SCAN single point with band energies (20 atoms, 54 k-points, bands at 4 k-points): 24 s on 4 vCPUs (AMD EPYC).", "Our DFT code, r²SCAN DFPT Γ-point phonons, permittivity and Born charges with their ground state (20 atoms, 32 k-points, further k-points of its own for the field's response): 55 s on 16 vCPUs (AMD EPYC).", "pydefect, finite-size charge corrections, 24 runs: 2 to 4 s each on 4 vCPUs, summing to 57 s.", "Its runs, timed or not, include those on the perfect crystal, and the semilocal search for the defect's structures."]}}